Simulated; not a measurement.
{"formula": "EuCuScSeS2", "space_group": "Cmcm", "property": "refractive index and optical absorption", "method": {"name": "r²SCAN by independent particles, moved to HSE06's gap, without excitons, local fields, phonons or spin–orbit coupling", "program": "dft", "known_error": "Our tests don't cover a spectrum that fails its checks."}, "notes": ["Coordinates of k are in the reciprocal axes of the conventional cell.", "The remaining notes are on the crystal's structure and ground state.", "r²SCAN can make the volume of a compound of divalent Eu 5% too small.", "r²SCAN puts europium's filled 4f states too high, so the real gap may be much wider than r²SCAN's.", "r²SCAN can choose the wrong magnetic order, or give one to a crystal that really has none."], "caution": "Some of these results are doubtful; see the notes after them.", "values": {"refractive_index_at_589_nm": null, "onset_of_direct_absorption_at_1_per_μm_eV": null}, "structure": {"cell": {"a": 3.843, "b": 12.97, "c": 10.007}, "sites": [["Eu", "4c", 0, 0.2352, 0.25], ["Cu", "4c", 0, 0.5278, 0.25], ["Sc", "4a", 0, 0, 0], ["Se", "4c", 0, 0.9145, 0.25], ["S", "8f", 0, 0.3703, 0.5641]], "relaxed_in": "r²SCAN", "starting_structure": "a calculated one from the Open Quantum Materials Database"}, "ground_state": {"method": "r²SCAN", "program": "dft", "energy_above_hull_meV_per_atom": 22, "magnetic_order": "ferromagnetic", "kind_of_order_is_decided_in_this_method": false}, "notes_on_the_results": {"notes": ["The unshifted direct gap is under 0.15 eV. The dipoles grow as one over that gap, and a shift doesn't shrink them, so the absorption near the edge can be far too high. So none of the figures in these notes is given as a value.", "Optical spectrum by independent particles, in the DFT code with r²SCAN, without excitons, local fields, phonons or spin–orbit coupling. Every transition is moved up by 1.15 eV, which makes the least direct gap 1.28 eV, as in HSE06. The band gap in HSE06 is 1.25 eV, and without phonons nothing is absorbed between the two.", "The transition across r²SCAN's least direct gap, at a point near k = (0, 0.67, 0), is forbidden or nearly so: its Kane energy 2|p|²/m is under 0.01 eV. The first one at that point whose mean Kane energy is 1 eV or more lies 2.28 eV higher.", "Averaged over polarisations, absorption reaches 1 per μm (10⁴ cm⁻¹) at 1.30 eV, which is 0.05 eV above the band gap of 1.25 eV, and 10 per μm at 1.40 eV. At 589 nm (2.10 eV) it is 11 per μm.", "Some polarisation reaches 1 per μm at 1.28 eV, and at 1.36 eV all of them do, a spread of 0.08 eV. By axis, it is first reached at 1.28 eV along a, 1.34 eV along b and 1.36 eV along c.", "Up to 8 eV, the mean ε₂, smoothed by 0.1 eV, has 5 peaks, of which the lowest in energy and the most prominent are 5.1 at 1.5 eV, 9.6 at 4.2 eV, 7.8 at 6.2 eV and 7.7 at 7.1 eV.", "With the ions held, the mean permittivity is 8.25 in the static limit, for a long-wave index of 2.87 and a birefringence of 0.169. At 589 nm the mean refractive index is 2.73 (2.70 along a, 2.67 along b and 2.82 along c), with a birefringence of 0.150. That photon's energy lies above the direct gap, so the index there is the real part of a complex one, and can change fast with the wavelength. The mean index doesn't rise from 656 nm to 486, where it is 2.72 and 2.68, so it has no Abbe number.", "Sunlight (AM1.5G) offers 37.6 mA/cm² above the band gap of 1.25 eV, of which a film 500 nm thick on a mirror, with no reflection at its front, absorbs 36.0. With only the radiative loss of a perfect absorber with that gap, the film's efficiency would be 31.5%.", "The shift exceeds the gap that it corrects, so the strength of the absorption near the edge is uncertain. In a magnet one shift for all transitions is crude, and those within an ion's own shell, which colour many such crystals, are missing. r²SCAN misplaces the f levels of Eu, so the transitions from or to them are unreliable.", "The remaining notes are on the crystal's structure and ground state.", "The magnetic order is undecided, since the lowest states are too close to rank with confidence."]}, "run_times": {"this_property": ["HSE06 single point with band energies (12 atoms, 24 k-points, bands at 5 k-points, spin-polarised): 29 s on 16 vCPUs (Intel Xeon).", "r²SCAN single point with independent-particle optics (12 atoms, 160 k-points, 40-point k-mesh for the optics, 164 bands, k·p interpolation between the k-points, spin-polarised): 1.9 min on 4 vCPUs (Intel Xeon).", "r²SCAN single point with independent-particle optics (12 atoms, 160 k-points, 1 k-point for the optics, 50 empty bands, spin-polarised): 48 s on 16 vCPUs (Intel Xeon).", "Together these used 28 vCPU-minutes."]}}